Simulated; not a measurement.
{"formula": "Ba3Sn2O7", "space_group": "Cmmm", "property": "Seebeck coefficient against doping and temperature", "of": {"carriers": "electrons"}, "method": {"name": "Boltzmann equation at a constant relaxation time, on r²SCAN's bands with spin–orbit coupling and without rVV10", "program": "The DFT code and BoltzTraP2 26.3.1", "known_error": "In our only tests with gaps over 1 eV in r²SCAN, on three oxides and TiCoSb, whose gaps reach 2.2 eV, it fell short of all 14 measured coefficients, typically by a third. Our checks add no k-points between the lines that a note describes, so a value can occasionally be off by several times what they show, above all where many bands cross near an edge, as in a supercell."}, "notes": ["Each mass is that of one parabolic band with as many electrons and the same conductivity or Seebeck coefficient.", "The values without an axis are for grains of all orientations side by side.", "While one sign of carrier conducts, the coefficient depends on how the relaxation time changes with energy, and not on its length. The second set of values has scattering in proportion to the density of states, which in doped crystals missed measurements by more, nearly always falling short, and sometimes had the wrong sign.", "The highest power factor is sought among the dopings of 10¹⁷ to 10²¹ per cm³ that give the coefficient the carriers' own sign, and leave the Fermi level within 0.5 eV of the gap.", "Doping only moves the Fermi level in the static crystal's bands, which is crude at 10²¹ per cm³. Phonon drag and polarons are left out, and whether the crystal can be so doped or so heated isn't calculated.", "The remaining notes are on the crystal's structure and ground state.", "The gap in r²SCAN+rVV10 is typically 20 to 30% too narrow, by our tests."], "caution": "Some of these results are doubtful; see the notes after them.", "values": {"net_doping_per_cm3": [1e+18, 1e+19, 1e+20, 1e+21], "seebeck_coefficient_microvolt_per_K": {"300 K": [-354, -170, -49, null], "600 K": [-446, -252, -94, null], "900 K": [-500, -305, -131, null]}, "seebeck_coefficient_with_scattering_by_density_of_states_microvolt_per_K": {"300 K": [-308, -129, -25, null], "600 K": [-394, -203, -53, null], "900 K": [-445, -250, -82, null]}, "seebeck_coefficient_by_axis_microvolt_per_K": {"a": {"300 K": [-356, -171, -51, null], "600 K": [-449, -256, -99, null], "900 K": [-506, -311, -139, null]}, "b": {"300 K": [-351, -166, -42, null], "600 K": [-436, -242, -75, null], "900 K": [-481, -284, -100, null]}, "c": {"300 K": [-356, -171, -52, null], "600 K": [-450, -257, -101, null], "900 K": [-508, -313, -141, null]}}, "conductivity_over_relaxation_time_1e18_per_ohm_m_s": {"300 K": [0.081, 0.8, 7.2, null], "600 K": [0.077, 0.76, 6.9, null], "900 K": [0.073, 0.72, 6.6, null]}, "conductivity_over_relaxation_time_by_axis_1e18_per_ohm_m_s": {"a": {"300 K": [0.088, 0.87, 8.1, null], "600 K": [0.085, 0.84, 8.0, null], "900 K": [0.082, 0.82, 7.8, null]}, "b": {"300 K": [0.072, 0.7, 5.7, null], "600 K": [0.066, 0.64, 5.2, null], "900 K": [0.058, 0.57, 4.7, null]}, "c": {"300 K": [0.083, 0.82, 7.7, null], "600 K": [0.081, 0.8, 7.6, null], "900 K": [0.078, 0.78, 7.5, null]}}, "fermi_level_above_the_conduction_band_bottom_eV": {"300 K": [-0.04, 0.04, 0.21, null], "600 K": [-0.14, -0.01, 0.2, null], "900 K": [-0.26, -0.07, 0.18, null]}, "conductivity_mass_in_electron_masses": {"300 K": [0.35, 0.35, 0.39, null], "600 K": [0.37, 0.37, 0.41, null], "900 K": [0.39, 0.39, 0.42, null]}, "seebeck_mass_in_electron_masses": {"300 K": [0.34, 0.34, 0.35, null], "600 K": [0.34, 0.35, 0.36, null], "900 K": [0.35, 0.35, 0.36, null]}, "highest_power_factor_over_relaxation_time_1e10_W_per_m_K2_s": {"300 K": 2.4, "600 K": 6.5, "900 K": 11}, "doping_at_that_power_factor_per_cm3": {"300 K": 2e+19, "600 K": 5e+19, "900 K": 9e+19}, "seebeck_coefficient_at_that_power_factor_microvolt_per_K": {"300 K": -135, "600 K": -136, "900 K": -141}, "gap_of_these_bands_eV": 2.61}, "structure": {"cell": {"a": 4.158, "b": 21.885, "c": 4.052}, "sites": [["Ba", "2a", 0, 0, 0], ["Ba", "4i", 0, 0.1825, 0], ["Sn", "4j", 0, 0.4049, 0.5], ["O", "2c", 0.5, 0, 0.5], ["O", "4i", 0, 0.4058, 0], ["O", "4j", 0, 0.0937, 0.5], ["O", "4j", 0, 0.3114, 0.5]], "relaxed_in": "r²SCAN+rVV10", "starting_structure": "a calculated one from the Alexandria database"}, "ground_state": {"method": "r²SCAN+rVV10", "program": "dft", "energy_above_hull_meV_per_atom": 81, "magnetic_order": "none"}, "notes_on_the_results": {"notes": ["The bands have a gap of 2.61 eV, against a gap of 2.61 eV without spin–orbit coupling.", "Within 0.3 eV of their bottom, the conduction bands have minima at Γ (one valley).", "The sums count the calculated bands' states within 1.2 eV of the band edges, with BoltzTraP2's limit on the Fermi function's argument (fd._FD_XMAX) set to 60. For the second set, our script finds the mean squared velocity at each energy in bins of 0.005 meV, on up to eight randomly shifted k-meshes.", "BoltzTraP2 interpolated the bands from 391 k-points that symmetry leaves distinct, and misses further points near the edges by about 1 meV. The crystal's lattice planes lie up to 10.9 Å apart, so each k-point near a band edge was put on a line of 12 across the zone, at right angles to those planes. As a check, the sums were repeated with lines of half as many, and with a Fourier series that is smoother from one line to the next, each time with other random shifts. That changes the given tables of Seebeck coefficients and conductivities by 1% or less, with a coefficient's size taken as at least 86 μV/K and at most 500.", "A null Seebeck coefficient at one doping is where the Fermi level would lie over 0.5 eV beyond the gap, which wasn't calculated.", "The remaining notes are on the crystal's structure and ground state.", "The crystal lies 81 meV per atom above another structure of this formula, one from the Materials Project in space group I4/mmm."]}, "run_times": {"this_property": ["r²SCAN single point, 2 runs (12 atoms): 7 s (60 k-points) and 14 s (243 k-points) on 4 vCPUs (AMD EPYC).", "r²SCAN single point with band energies, 2 runs (12 atoms, 60 k-points): 8 s (bands at 18 k-points) and 14 s (bands at 83 k-points) on 4 vCPUs (AMD EPYC).", "r²SCAN+SOC single point with band energies, 3 runs (12 atoms, 60 k-points): from 12 s (bands at 50 k-points) to 21 s (bands at 97 k-points) on 16 vCPUs, summing to 48 s.", "r²SCAN+SOC single point with band energies, 2 runs (12 atoms, 60 k-points, bands at 130 k-points): 80 s to 2.6 min each on 4 vCPUs (Intel Xeon).", "BoltzTraP2, band interpolation and Boltzmann transport, 3 runs (12 atoms, 12 bands): from 21 s to 23 s (both of those: 391 irreducible k-points) on 4 vCPUs (AMD EPYC), summing to 66 s.", "BoltzTraP2, band interpolation and search for valleys (12 atoms, 12 bands, 137 irreducible k-points): 6 s on 4 vCPUs (Intel Xeon).", "Together these used 36 vCPU-minutes."]}}